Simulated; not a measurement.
{"formula": "HfTiSe4", "space_group": "P2/m", "property": "effective masses", "method": {"name": "r²SCAN+rVV10 without spin–orbit coupling or phonons, as the bare bands' conductivity masses, averaged over each edge's carriers at 300 K", "program": "The DFT code and BoltzTraP2 26.3.1", "known_error": "Our tests don't cover masses that fail their checks, or that are from a gap under 0.1 eV."}, "caution": "Some of these results are doubtful; see the notes after them.", "values": {"electron_mass_mₑ": null, "hole_mass_mₑ": null}, "structure": {"cell": {"a": 6.129, "b": 3.657, "c": 6.335, "beta": 90.04}, "sites": [["Hf", "1a", 0, 0, 0], ["Ti", "1f", 0, 0.5, 0.5], ["Se", "2m", 0.2472, 0, 0.3429], ["Se", "2n", 0.2543, 0.5, 0.8241]], "relaxed_in": "r²SCAN+rVV10", "starting_structure": "a calculated one from the Materials Project"}, "ground_state": {"method": "r²SCAN+rVV10", "program": "dft", "energy_above_hull_meV_per_atom": 15, "magnetic_order": "none"}, "notes_on_the_results": {"notes": ["Carrier masses, by BoltzTraP2 on the DFT code's bands in r²SCAN+rVV10 without spin–orbit coupling, whose gap is 0.06 eV. They are averaged over the carriers in all of a band edge's valleys at 300 K, with one relaxation time. Below, k is in the reciprocal axes of the conventional cell. The figures in these notes are only a guide, and aren't given as values.", "Electrons, whose edge lies at the zone-boundary point k = (0.5, 0.5, −0.5): 0.35 mₑ along b, 0.69 along c and 1.82 normal to the bc plane, with a harmonic mean of 0.61. Within the layers the mass runs from 0.35 mₑ along b to 0.69 along c, with a harmonic mean of 0.46. Their density-of-states mass, with all bands and valleys, is 1.32 mₑ. At the edge's own wavevector, the next band lies 0.09 eV higher. Among the states within 0.1 eV of the edge, that vertical distance falls to about 0.06 eV.", "Holes, whose edge lies at Γ: 0.16 mₑ along c, 0.18 along b and 1.65 along a, with a harmonic mean of 0.24. Within the layers the mass runs from 0.16 mₑ along c to 0.18 along b, with a harmonic mean of 0.17. Their density-of-states mass, with all bands and valleys, is 0.59 mₑ. At the edge's own wavevector, the next band lies 0.01 eV lower. Among the states within 0.1 eV of the edge, that vertical distance falls to zero.", "With a gap under 0.1 eV the masses are unsure, since a slight error in the levels could close it, or change a light mass greatly.", "A check of the slopes at some points suggests that the interpolation makes the holes about 11% too heavy.", "The remaining notes are on the crystal's structure and ground state.", "In r²SCAN+rVV10, a gap as narrow as this crystal's is often half the real one, or less."]}, "run_times": {"this_property": ["r²SCAN+rVV10 single point with band energies, 5 runs (6 atoms, 320 k-points): from 8 s (bands at 105 k-points) to 12 s (bands at 320 k-points) on 16 vCPUs (AMD EPYC), summing to 52 s.", "BoltzTraP2, band interpolation and Boltzmann transport (6 atoms, 5 bands, 617 irreducible k-points): 5 s on 4 vCPUs (AMD EPYC).", "Together these used 14 vCPU-minutes."]}}